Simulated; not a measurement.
{"formula": "Ba2CeNbO6", "space_group": "C2/m", "property": "effective masses", "method": {"name": "r²SCAN+U without spin–orbit coupling or phonons, as the bare bands' conductivity masses, averaged over each edge's carriers at 300 K", "program": "The DFT code and BoltzTraP2 26.3.1"}, "notes": ["A carrier's mass is the harmonic mean over directions.", "The distance to the next band is the least at one k-point, among the states within 0.1 eV of the edge.", "A density-of-states mass is that of one band with both spins which would hold as many carriers.", "The moments are held in their order, which a real crystal may have lost at 300 K. Another order, even of nearly the same energy, can halve or double a heavy mass.", "Values are capped at 50 mₑ. A heavier mass is only rough, and the interpolation's noise can make it far too light.", "These masses can depend strongly on the U, and with the same U two codes differed by a quarter in one of our tests. Real carriers in such a crystal may hop as small polarons, which are left out.", "Coordinates of k are in the reciprocal axes of the conventional cell.", "The remaining notes are on the crystal's structure and ground state.", "In our tests on UO₂, CeO₂ and CeF₃, the gap in r²SCAN+U was about 1 to 3 eV too narrow (against the measured gaps in Chen and Kaltsoyannis, J. Phys. Chem. C 126, 11426, 2022; Lukens et al., Chemical Science, 2023; and Itoh et al., Journal of Luminescence, 2009).", "r²SCAN+U can choose the wrong magnetic order, or give one to a crystal that really has none."], "caution": "Some of these results are doubtful; see the notes after them.", "values": {"electron_mass_mₑ": 0.88, "electron_masses_by_direction_mₑ": {"along b": 0.59, "at 4° from c": 0.65, "at 4° from the normal to the bc plane": 5.9}, "electron_density_of_states_mass_mₑ": 0.99, "effective_density_of_conduction_states_at_300_K_per_cm3": 2.5e+19, "conduction_bottom_at": "zone-boundary point k = (1, 0, 0)", "distance_to_the_next_conduction_band_of_its_spin_eV": 0.1, "distance_to_the_conduction_bottom_of_the_other_spin_eV": 0.06, "hole_mass_mₑ": "over 50", "hole_masses_by_direction_mₑ": {"at 10° from c": "over 50", "along b": "over 50", "at 10° from the normal to the bc plane": "over 50"}, "hole_density_of_states_mass_mₑ": 35, "effective_density_of_valence_states_at_300_K_per_cm3": 5.2e+21, "valence_top_at": "Γ", "distance_to_the_next_valence_band_of_its_spin_eV": "over 3", "distance_to_the_valence_top_of_the_other_spin_eV": "over 3"}, "structure": {"cell": {"a": 10.5, "b": 6.072, "c": 6.138, "beta": 125.25}, "sites": [["Ba", "4i", 0.2484, 0, 0.7428], ["Ce", "2a", 0, 0, 0], ["Nb", "2d", 0, 0.5, 0.5], ["O", "4i", 0.2718, 0, 0.2048], ["O", "8j", 0.0365, 0.268, 0.3096]], "relaxed_in": "r²SCAN+U (U = 1 eV on Ce)", "starting_structure": "a calculated one from the Materials Project"}, "ground_state": {"method": "r²SCAN+U", "program": "dft", "energy_above_hull_meV_per_atom": 0, "magnetic_order": "ferromagnetic", "kind_of_order_is_decided_in_this_method": false}, "notes_on_the_results": {"notes": ["The valence band comes within 0.02 eV of its top at the zone-boundary point k = (1, 0, 0) too.", "Holes, whose edge lies at Γ: 1700 mₑ at 10° from c, 2000 along b and 2900 at 10° from the normal to the bc plane, with a harmonic mean of 2100. Their band comes within 0.02 eV of that edge at the zone-boundary point k = (1, 0, 0), where the gap counts as direct. Their density-of-states mass, that of one band with both spins which would hold as many carriers as all their valleys do, is 34.9 mₑ. At the edge's own wavevector, the next band of its spin lies 3.25 eV lower. Among the states within 0.1 eV of the edge, that vertical distance falls to about 3.08 eV. The other spin's edge lies about 3.09 eV lower.", "The gap of these bands, 0.52 eV, is well under HSE06's, 2.03, so their edges may be other states than the real ones, or have other shapes.", "The conduction band may be cerium's 4f, which r²SCAN misplaces.", "The remaining notes are on the crystal's structure and ground state.", "The magnetic order is undecided, since the lowest states are too close to rank with confidence."], "on_the_method": {"known_error": "We have no test on magnets or on bands as narrow as its holes', whose masses depend strongly on the functional and the U, and whose real carriers often hop as small polarons."}}, "run_times": {"this_property": ["r²SCAN+U single point with band energies, 5 runs (10 atoms, 6×6×6 k-mesh, spin-polarised): from 20 s (bands at 320 k-points) to 30 s (bands at 292 k-points) on 16 vCPUs (AMD EPYC), summing to 2.1 min.", "BoltzTraP2, band interpolation and Boltzmann transport (10 atoms, 7 bands, 611 irreducible k-points): 12 s on 4 vCPUs (AMD EPYC).", "Together these used 35 vCPU-minutes."]}}